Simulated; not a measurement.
{"formula": "C8H7NO2", "space_group": "P2_1", "property": "spin–orbit splittings at the band edges", "method": {"name": "r²SCAN with spin–orbit coupling", "program": "dft", "known_error": "In our tests on 11 semiconductors with no atom heavier than tellurium, r²SCAN's split-off energies were typically 5% under the measured ones (in Carrier and Wei, arXiv:cond-mat/0403409), while its gaps are usually too narrow, and its spin splittings have had only one test against measurement (Sakano et al., arXiv:1205.3005)."}, "notes": ["The bands, and so the gap, were made self-consistent with spin–orbit coupling, with no atom moved.", "Coordinates of k are in the reciprocal axes of the conventional cell.", "The remaining notes are on the crystal's structure and ground state.", "In a crystal of molecules, the gap in r²SCAN+rVV10 was typically 35 to 45% narrower than by G₀W₀ in our tests."], "caution": "The crystal's structure or ground state is in some doubt; see the notes after the results.", "values": {"r²SCAN_gap_without_the_coupling_eV": 2.81, "r²SCAN_gap_with_the_coupling_eV": 2.81, "valence_top_at": "zone-boundary point k = (0.5, 0, 0)", "conduction_bottom_at": "near k = (0.5, 0.33, −0.5)", "valence_spin_splitting_meV": 0, "valence_spin_splitting_coefficient_α_eV_Å": "under 0.05", "conduction_spin_splitting_meV": 0}, "structure": {"cell": {"a": 3.824, "b": 7.029, "c": 12.23, "beta": 95.45}, "sites": [["C", "2a", 0.0445, 0, 0.1627], ["C", "2a", 0.021, 0.2605, 0.2928], ["C", "2a", 0.1299, 0.6379, 0.6365], ["C", "2a", 0.1116, 0.1907, 0.1918], ["C", "2a", 0.1069, 0.3808, 0.7663], ["C", "2a", 0.1948, 0.4474, 0.6646], ["C", "2a", 0.3609, 0.3231, 0.5897], ["C", "2a", 0.3958, 0.4796, 0.131], ["H", "2a", 0.1192, 0.9489, 0.0845], ["H", "2a", 0.0664, 0.4074, 0.3169], ["H", "2a", 0.2021, 0.6889, 0.558], ["H", "2a", 0.161, 0.2344, 0.7891], ["H", "2a", 0.3245, 0.2354, 0.0451], ["H", "2a", 0.3598, 0.5447, 0.2108], ["H", "2a", 0.4167, 0.3912, 0.5115], ["O", "2a", 0.4505, 0.0623, 0.9389], ["O", "2a", 0.5622, 0.6562, 0.3915], ["N", "2a", 0.2689, 0.3016, 0.1158]], "relaxed_in": "r²SCAN+rVV10", "starting_structure": "a measured one from the Crystallography Open Database"}, "ground_state": {"method": "r²SCAN+rVV10", "program": "dft", "energy_above_hull_meV_per_atom": 213, "magnetic_order": "none"}, "notes_on_the_results": {"notes": ["Without the coupling, the valence edge at the zone-boundary point k = (0.5, 0, 0) has three levels within 288 meV. With it, the second pair of levels there lies 128 meV lower than the first, and the third 288 meV lower. The closest fit to one threefold level has a split-off energy of 4.6 meV. That doesn't count as a value, since unrelated levels can fit so small an energy by chance.", "Without the coupling, the conduction edge isn't a threefold level that lies clear of the other bands, so it gets no split-off energy.", "Spins at the valence edge: the band's two branches lie within 1 meV of each other. Near the zone-boundary point k = (0.5, 0, 0) they have no splitting that is linear in k, or one with a coefficient under 0.05 eV Å.", "Spins at the conduction edge: the band's two branches lie within 1 meV of each other. The edge lies 0.149 Å⁻¹ from the zone-boundary point k = (0.5, 0.5, −0.5), where time reversal makes them meet, and 32 meV lower than the band there. That is more than the splitting, so the edge has been moved by something else, and no linear coefficient describes it.", "The remaining notes are on the crystal's structure and ground state.", "The crystal's relaxation moved far from the starting structure.", "Its volume ends 8% smaller and its cell's a ends 13% shorter than in the measured structure from which it began. The calculation leaves out thermal and zero-point expansion."]}, "run_times": {"this_property": ["r²SCAN single point (36 atoms, 36 k-points): 10 s on 4 vCPUs (AMD EPYC).", "r²SCAN single point (36 atoms, 120 k-points): 10 s on 16 vCPUs (AMD EPYC).", "r²SCAN single point with band energies, 3 runs (36 atoms, 36 k-points): from 8 s (bands at 26 k-points) to 17 s (bands at 94 k-points) on 16 vCPUs, summing to 37 s.", "r²SCAN+SOC single point with band energies (36 atoms, 36 k-points, with a search for the band edges over many further k-points): 60 s on 16 vCPUs (Intel Xeon).", "Together these used 29 vCPU-minutes."]}}